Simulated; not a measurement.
{"formula": "Ag2InGaS4", "space_group": "I-4", "property": "point defect", "of": {"defect": "F on S's site"}, "method": {"name": "HSE06 supercell at one k-point, with the atoms held where r²SCAN left them after a search in PBEsol, and corrected for its size", "program": "VASP 6.6.1, with our DFT code for the band gap and the permittivities, and pydefect 0.10.1 for the correction", "known_error": "Twenty donors' levels were 0.13 eV from measured ones on average, but the eight deeper than 0.1 eV were 0.3 off and the worst 1.2."}, "notes": ["Charges from +1 to −1 were calculated, in a supercell of 48 atoms whose images lie 10.7 Å apart. There, at one mean-value k-point, away from Γ, VASP relaxed eleven defect structures with PBEsol, and then, with r²SCAN, the best at each charge that the defect held. A relaxation stops, often at its first step in the second functional, once it is predicted to gain under 4 meV more in the first or 8 meV in the second, and that gain is counted. One that runs out of steps may have up to 50 meV left. The size correction (after Kumagai and Oba) uses a static permittivity of 9.3 to 9.5 by axis.", "Only the nearest neighbours are listed, so longer bonds may be left out.", "The remaining notes are on the crystal's structure and ground state.", "r²SCAN puts Cu's and Ag's filled d levels too high, so such a compound's gap is typically 0.6 to 1.1 eV too narrow, and can close."], "structure": {"cell": {"a": 5.823, "c": 10.873}, "sites": [["Ag", "2a", 0, 0, 0], ["Ag", "2c", 0, 0.5, 0.25], ["In", "2b", 0, 0, 0.5], ["Ga", "2d", 0, 0.5, 0.75], ["S", "8g", 0.2244, 0.2653, 0.6316]], "relaxed_in": "r²SCAN", "starting_structure": "a calculated one from the Materials Project"}, "values": {"host_band_gap_eV": 1.83, "stable_charges": [1, -1], "transition_levels": [{"charges": "+1/-1", "above_valence_band_eV": 1.62, "below_conduction_band_eV": 0.21}]}, "ground_state": {"method": "r²SCAN", "program": "our DFT code", "energy_above_hull_meV_per_atom": 0, "magnetic_order": "none"}, "notes_on_the_results": {"notes": ["VASP then ran HSE06 on four of the defect's structures and on the perfect cell, with the atoms held. Those are the states that were stable in r²SCAN or might become so, and the hybrid hasn't tested any other charge. The valence-band top is the perfect cell's highest level, moved by r²SCAN's step from its k-point to the true top, and the gap of 1.8 eV is HSE06's by our DFT code.", "As the Fermi level rises through the gap, the defect's charge goes from +1 to −1. (+1/−1) lies 1.62 eV above the valence-band top and 0.21 eV below the conduction-band bottom. It takes more than one electron at once (negative U), and there the charge 0 lies 0.18 eV higher by a hydrogen-like estimate.", "Counting from the valence-band top, the study from r²SCAN's energies, in the same gap, has (+1/−1) at 1.46 eV.", "At a charge of +1, it has 1 Ga at 1.94 Å and 1 In at 2.21 Å, where S had 1 Ga at 2.29 Å, 1 In at 2.48 Å and 2 Ag at 2.55 to 2.57 Å (of which 2 Ag are now 3.66 to 3.86 Å away), and lies 0.8 Å off the site. At a charge of −1, it has 1 Ga at 1.84 Å, 1 Ag at 2.49 Å and 1 In at 2.62 Å, where S had 1 Ga at 2.29 Å, 1 In at 2.48 Å and 2 Ag at 2.55 to 2.57 Å (of which 1 Ag is now 2.96 Å away), and lies 1.0 Å off the site, and one In atom has moved 0.8 Å towards the defect's site."]}, "run_times": {"this_property": ["Our DFT code, r²SCAN single point (8 atoms, 4×4×4 k-mesh): 6 s on 4 vCPUs (AMD EPYC).", "Our DFT code, HSE06 single point (8 atoms, 75 k-points): 30 s on 16 vCPUs (AMD EPYC).", "Our DFT code, r²SCAN single point with band energies (8 atoms, 5×5×5 k-mesh, bands at 4 k-points): 7 s on 4 vCPUs (AMD EPYC).", "Our DFT code, r²SCAN DFPT Γ-point phonons, permittivity and Born charges with their ground state (8 atoms, 128 k-points, 9×9×9 k-mesh for the density and further k-points of its own for the field's response): 80 s on 16 vCPUs (AMD EPYC).", "pydefect, finite-size charge corrections, 15 runs: 2 to 5 s each on 4 vCPUs, summing to 40 s.", "Its runs, timed or not, include those on the perfect crystal, and the semilocal search for the defect's structures."]}}